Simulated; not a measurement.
{"formula": "Au2InTe3", "space_group": "Cc", "property": "Mössbauer parameters", "of": {"nucleus": "197Au"}, "method": {"name": "r²SCAN+rVV10", "program": "dft", "known_error": "Those of linear gold(I) were 11 to 38% too small, and those of square-planar gold(III) up to 1.9 mm/s off, most of all where the measured one is near zero."}, "notes": ["Spin–orbit coupling is left out, which can move the gradients at and beside Au, In and Te. In our tests it moved some heavy elements' by next to nothing, and Bi's in Bi₂Se₃ by over half."], "caution": "Some of these results are doubtful; see the notes after them.", "structure": {"cell": {"a": 7.762, "b": 13.403, "c": 7.712, "beta": 109.47}, "sites": [["Au", "4a", 0, 0.0811, 0], ["Au", "4a", 0.0179, 0.2536, 0.5054], ["In", "4a", 0.0226, 0.4125, 0.0177], ["Te", "4a", 0.3776, 0.0865, 0.1275], ["Te", "4a", 0.3848, 0.2586, 0.6372], ["Te", "4a", 0.4053, 0.4134, 0.1338]], "relaxed_in": "r²SCAN+rVV10", "starting_structure": "a calculated one from the Alexandria database"}, "values": {"sites": {"Au1": {"isomer_shift_mm_per_s": null, "quadrupole_splitting_mm_per_s": 0.45, "Vzz_1e21_V_per_m2": 4.15, "asymmetry": 0.28, "Vzz_axis": "towards a neighbouring Te"}, "Au2": {"isomer_shift_mm_per_s": null, "quadrupole_splitting_mm_per_s": 0.31, "Vzz_1e21_V_per_m2": 2.73, "asymmetry": 0.63, "Vzz_axis": "towards a neighbouring Te"}}}, "ground_state": {"method": "r²SCAN+rVV10", "program": "dft", "energy_above_hull_meV_per_atom": 71, "magnetic_order": "none"}, "notes_on_the_results": {"notes": ["The parameters are for atoms at rest. Velocities are for the γ ray of 77.3 keV. The splitting has the sign of eQVzz, for the ground level's tabulated quadrupole moment Q of +547 mb (Stone, IAEA, INDC(NDS)-0833, 2021). A site's number counts its element's sites in the structure's order.", "At Au1 the isomer shift comes out as +0.47 mm/s.", "At Au2 the isomer shift comes out as +0.39 mm/s.", "At Au2, a coarser mesh of k-points changes the quadrupole splitting by 0.02 mm/s.", "By Löwdin's projections in the DFT code, Au1's d orbitals hold 9.72 electrons, and dxy + dx²−y² − (dxz + dyz)/2 − dz² is −0.04, with z along the axis of Vzz; Au2's d orbitals hold 9.73 electrons, and dxy + dx²−y² − (dxz + dyz)/2 − dz² is 0.00, with z along the axis of Vzz. These counts move charge from anions to cations, so they compare only between sites with like neighbours, and to about 0.03 electron. A positive imbalance makes Vzz more positive, but uneven p orbitals, which aren't counted, often outweigh it.", "The isomer shift is against a source in Pt, from the density at the nucleus by a straight line that is fitted to the measured shifts of 12 sites. It misses those by nearly a fifth of their range, so the shift isn't given as a value."]}, "run_times": {"this_property": ["r²SCAN+rVV10 single point with electric field gradients (12 atoms, 525 k-points): 2.0 min on 16 vCPUs (Intel Xeon).", "r²SCAN+rVV10 single point with electric field gradients on a coarser k-mesh as a check (12 atoms, 294 k-points): 87 s on 4 vCPUs (Intel Xeon).", "r²SCAN+rVV10 single point (12 atoms, 294 k-points): 53 s on 16 vCPUs (AMD EPYC).", "Together these used 51 vCPU-minutes."]}}